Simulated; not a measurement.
{"formula": "AuSc6Se5", "space_group": "C2/m", "property": "plasma frequency and Fermi velocity", "method": {"name": "r²SCAN", "program": "The DFT code and BoltzTraP2 26.3.1", "known_error": "In our tests on 28 metals, its plasma frequencies missed the measured ones by 13% in the median and were mostly too high, most of all in the magnets Fe and FeSn, at 1.7 and 2.6 times the measured."}, "notes": ["BoltzTraP2 interpolated the bands from 256 irreducible k-points. The sums over the Fermi surface are at 300 K, without spin–orbit coupling. The plasma frequency is Drude's, unscreened. All electrons are taken to have one mean free path λ, which isn't calculated. Correlations that make electrons heavier are left out."], "structure": {"cell": {"a": 6.734, "b": 11.65, "c": 6.723, "beta": 109.38}, "sites": [["Au", "2a", 0, 0, 0], ["Sc", "4i", 0.2447, 0, 0.7544], ["Sc", "8j", 0.2444, 0.1637, 0.2439], ["Se", "2d", 0, 0.5, 0.5], ["Se", "4g", 0, 0.3343, 0], ["Se", "4h", 0, 0.1704, 0.5]], "relaxed_in": "r²SCAN", "starting_structure": "a calculated one from the Alexandria database"}, "values": {"plasma_frequency_eV": 2.25, "rms_fermi_velocity_1e5_m_per_s": 3.51, "resistivity_times_mean_free_path_1e-16_ohm_m2": 35.6, "lowest_plasma_frequency_eV": 2.15, "highest_plasma_frequency_eV": 2.38, "resistivity_times_mean_free_path_along_best_axis_1e-16_ohm_m2": 31.6, "resistivity_times_mean_free_path_along_worst_axis_1e-16_ohm_m2": 38.0}, "ground_state": {"method": "r²SCAN", "program": "dft", "energy_above_hull_meV_per_atom": 11, "magnetic_order": "none"}, "notes_on_the_results": {"notes": ["The plasma frequency is 2.38 eV at 11° from a, 2.23 at 11° from the normal to the ab plane and 2.15 along b, with a root mean square of 2.25. On their own k-mesh, these sums have 0.33 states per eV and atom at the Fermi level.", "The resistivity times λ is 31.6 × 10⁻¹⁶ Ω m² at 17° from a, 37.9 at 17° from the normal to the ab plane and 38.0 along b, with a harmonic mean of 35.6."]}, "run_times": {"this_property": ["r²SCAN single point with band energies, 3 runs (12 atoms, 192 k-points): from 16 s (bands at 94 k-points) to 30 s (bands at 320 k-points) on 16 vCPUs (AMD EPYC), summing to 63 s.", "BoltzTraP2, band interpolation and Boltzmann transport, 2 runs (12 atoms, 7 bands): 2 s (94 irreducible k-points) and 3 s (256 irreducible k-points) on 4 vCPUs (Intel Xeon).", "Together these used 17 vCPU-minutes."]}}